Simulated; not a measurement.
{"material": "amorphous SiO₂/largely crystalline HfO₂ with an oxide layer of 75% Nb and 25% Mg", "family": "dipole layers between amorphous silica and largely crystalline hafnia", "design": {"dopant": "Mg", "codopant": "Nb", "share": 75}, "added_cations_1e14_per_cm2": {"Mg": 1.81, "Nb": 5.44}, "method": "Learned potentials made this structure. NEP89 quenched the two films, and PET-MAD relaxed them, and then, with every mass set to 25 u, melted the middle of the stack at 5000 K, held it at 3200 K for 4.5 ps, cooled it to 1400 K in 9 ps and then to 100 K, and relaxed it. r²SCAN at 500 eV (PAW, Γ point, dipole correction) then relaxed it for up to 12 steps, towards 0.12 eV/Å. Atoms tagged 0 stayed where the potentials put them, and those tagged 2 moved as one body. The undoped stacks' and crystalline oxides' values were calculated beforehand in the DFT code, with the same PAW files. A threshold shift is the vacuum step of a blank, which is the same stack with a layer of HfO₂, less this stack's.", "check_against_measurements": "This method missed its check: for six elements, differences between mean shifts were 0.32 V off, where 0.25 was allowed and predicting no change gives 0.44. That supports a large change's direction, and not its size. The other quantities are unchecked. No measured shift was compared for Nb.", "limits": "There is no silicon channel, gate metal or fixed charge, and the layer was put at the interface by hand. The potentials have no explicit long-range electrostatics. PET-MAD's energies favour large dipoles more than r²SCAN's do, so it probably exaggerates differences between layers. The slab's free faces can set its gap. The melt's height is fixed by an assumed volume for each oxide, which the added thickness mostly repeats.", "note": "This is one small glass. Its step scatters from glass to glass by 0.6 to 1.2 V, depending on the layer, so only the mean of many is a prediction. A state's shares are as the DFT code divides it among the atoms, and another division would give other shares.", "zero_of_the_shifts": "The blank only adds HfO₂ to HfO₂, which should shift nothing, yet its vacuum step lies 0.26 ± 0.05 V from that of the stack with no layer, for an unknown cause. So the zero of these shifts is unsure by about that much, and those from the blank were mostly more negative than the measured ones. This layer's mean shift is negative from the blank and positive from the stack with no layer, so the calculation doesn't show which way it moves a threshold.", "threshold_shift_of_all_cells_V": {"mean": -0.23, "standard_error": 0.07, "cells": 128, "mean_from_the_stack_with_no_layer": 0.035}, "r2SCAN": {"vacuum_step_hafnia_less_silica_eV": -0.982, "slab_gap_eV": 2.782, "highest_filled_state_shares": {"O": 0.96, "Si": 0.0, "Hf": 0.04, "Nb": 0.0, "Mg": 0.0}, "lowest_empty_state_shares": {"O": 0.32, "Si": 0.02, "Hf": 0.02, "Nb": 0.64, "Mg": 0.0}, "threshold_shift_V": -0.611, "largest_force_left_eV_per_angstrom": 0.111, "dopants": {"Mg": {"effective_coordination_number": 3.68, "oxygen_bond_angstrom": 1.973, "share_of_its_oxygens_on_Si": 0.75, "share_of_its_oxygens_on_Hf": 0.12}, "Nb": {"effective_coordination_number": 4.64, "oxygen_bond_angstrom": 1.929, "share_of_its_oxygens_on_Si": 0.26, "share_of_its_oxygens_on_Hf": 0.59}}, "Si_O_Si_bridges": 43, "oxygens_on_one_Si": 10, "O_O_bonds": 0}, "structure_from_the_learned_potentials": {"cell_angstrom": [10.5, 10.5, 29.0], "elements": "O O O Si O Si O Si O O O Si Si O Si O Si O O Si O O O Si Si O O O Si Si O Si O Si O Si O Si O Si O O Si O Si O O O O Si O O O O O O O O O O Si O Si O Si O O O O O Si O O O O O Hf O Hf Hf Hf Hf O O O O Hf O O Hf O O Hf O O Hf O O Hf O O O Hf O O O O Hf O Hf Hf O O O Hf O Hf O Hf O Hf O O Hf O O O O O O O O O O Hf Hf O Hf O Hf O O Hf O Nb O Nb O O O O O O Mg Mg Nb O Nb O O O Nb O O O O Nb O O", "tags": "0001011001011100000101101101110001101010100110110100101011000011010100011111211122112121222222122211211121212212221112121112222121121121221221121111111111111111111111111", "positions_angstrom": [[5.747, 2.725, 7.555], [1.735, 3.892, 5.587], [0.318, 4.396, 7.733], [6.25, 3.091, 9.098], [6.294, 5.914, 7.415], [4.849, 4.025, 11.649], [1.242, 3.571, 9.941], [0.259, 4.372, 6.106], [9.318, 0.576, 5.325], [8.318, 4.849, 12.329], [5.131, 6.697, 5.32], [9.631, 8.62, 11.195], [0.621, 4.884, 9.243], [2.207, 1.306, 10.903], [8.843, 1.992, 5.985], [10.344, 5.91, 5.702], [7.461, 5.685, 8.517], [9.013, 8.357, 5.965], [1.593, 8.544, 7.689], [6.723, 8.021, 10.365], [6.5, 4.325, 5.364], [5.769, 8.926, 9.427], [8.804, 1.11, 15.846], [5.953, 2.95, 5.966], [1.577, 7.932, 9.212], [5.841, 7.863, 11.723], [3.918, 0.04, 8.552], [9.674, 7.198, 12.013], [9.627, 5.6, 11.792], [4.256, 8.967, 8.863], [9.634, 3.344, 5.495], [9.035, 6.769, 6.167], [1.346, 0.962, 8.357], [0.191, 3.351, 13.392], [5.213, 2.451, 12.147], [6.416, 5.857, 5.786], [0.352, 8.55, 10.102], [2.049, 9.017, 6.206], [6.66, 1.806, 10.059], [10.226, 0.905, 8.388], [7.066, 6.529, 9.833], [4.352, 7.884, 7.658], [3.193, 3.701, 6.315], [1.482, 6.293, 9.202], [7.145, 5.019, 13.456], [0.735, 9.336, 5.349], [3.04, 8.402, 9.838], [5.809, 4.976, 12.55], [9.304, 1.963, 7.554], [6.324, 1.307, 11.597], [8.743, 6.346, 7.74], [9.842, 10.011, 7.661], [0.29, 4.958, 12.804], [4.4, 3.028, 5.402], [8.155, 8.77, 10.518], [3.531, 5.275, 6.796], [5.191, 3.94, 10.032], [3.356, 4.365, 12.004], [7.236, 1.981, 5.65], [2.794, 10.474, 6.314], [9.833, 9.723, 6.061], [7.792, 6.409, 5.212], [0.891, 2.118, 10.643], [0.869, 10.324, 16.564], [3.943, 6.858, 6.422], [10.092, 1.322, 9.945], [7.516, 4.09, 8.834], [9.732, 9.848, 12.242], [2.828, 7.73, 5.609], [3.059, 2.506, 7.437], [2.815, 0.906, 7.667], [5.276, 0.044, 11.685], [1.864, 0.298, 19.186], [2.576, 5.544, 15.274], [7.126, 3.763, 14.519], [4.22, 3.945, 16.612], [0.509, 5.593, 23.358], [6.04, 9.168, 14.142], [7.192, 8.003, 15.397], [0.767, 3.916, 19.469], [2.26, 8.258, 22.253], [7.508, 5.594, 23.358], [4.154, 9.973, 18.329], [9.988, 5.534, 18.85], [7.51, 6.846, 21.774], [5.532, 8.009, 20.106], [9.258, 8.257, 22.256], [6.208, 2.899, 20.025], [7.507, 4.122, 21.97], [5.756, 3.006, 22.26], [0.508, 9.373, 21.97], [9.257, 4.446, 23.785], [7.51, 0.342, 23.364], [7.506, 1.596, 21.782], [8.899, 7.545, 16.425], [0.508, 0.341, 23.364], [5.763, 9.695, 23.786], [2.258, 4.444, 23.788], [8.589, 5.83, 17.458], [4.734, 5.164, 19.143], [7.511, 9.375, 21.967], [3.167, 7.341, 17.782], [7.326, 8.596, 19.383], [6.525, 0.058, 19.54], [5.753, 1.638, 23.737], [2.336, 2.812, 20.127], [2.257, 6.886, 23.726], [0.44, 7.163, 19.676], [5.758, 6.889, 23.728], [4.007, 5.594, 23.356], [5.586, 3.685, 18.253], [4.005, 4.121, 21.968], [9.256, 9.693, 23.788], [9.26, 1.636, 23.737], [2.153, 9.265, 17.977], [1.87, 5.593, 19.778], [3.657, 7.191, 15.811], [2.256, 1.634, 23.739], [9.433, 9.771, 16.968], [5.756, 4.448, 23.782], [3.472, 1.138, 19.742], [9.188, 8.149, 20.167], [9.012, 0.141, 18.645], [2.256, 3.004, 22.263], [0.508, 6.846, 21.773], [4.009, 6.846, 21.773], [2.261, 9.692, 23.784], [9.422, 2.687, 14.144], [9.261, 6.887, 23.73], [1.453, 3.657, 17.567], [2.23, 8.191, 20.046], [0.508, 1.594, 21.781], [9.436, 2.934, 20.009], [3.313, 10.313, 13.475], [9.256, 3.006, 22.262], [3.864, 6.784, 19.648], [4.005, 1.595, 21.781], [5.761, 8.258, 22.254], [7.141, 4.419, 17.148], [4.011, 0.341, 23.364], [4.013, 9.374, 21.97], [9.477, 4.095, 16.395], [7.832, 1.605, 19.606], [0.508, 4.121, 21.971], [8.157, 2.965, 15.934], [0.59, 0.556, 14.075], [2.521, 3.691, 16.084], [5.54, 7.173, 16.088], [7.121, 9.332, 17.254], [0.174, 2.456, 12.072], [2.885, 9.083, 15.904], [2.759, 1.746, 15.746], [7.358, 6.824, 18.53], [2.314, 5.203, 13.323], [3.616, 1.164, 12.052], [5.678, 0.334, 17.506], [3.728, 7.555, 13.691], [4.783, 8.905, 12.929], [4.497, 1.931, 18.249], [8.687, 9.502, 14.716], [7.594, 1.073, 12.598], [9.153, 0.496, 13.693], [0.325, 8.359, 18.049], [7.403, 6.407, 14.227], [9.852, 5.266, 10.225], [1.557, 3.454, 14.249], [2.139, 0.188, 15.021], [5.34, 0.566, 15.827], [7.087, 1.988, 17.617]]}, "structure_after_r2SCAN": {"cell_angstrom": [10.5, 10.5, 29.0], "elements": "O O O Si O Si O Si O O O Si Si O Si O Si O O Si O O O Si Si O O O Si Si O Si O Si O Si O Si O Si O O Si O Si O O O O Si O O O O O O O O O O Si O Si O Si O O O O O Si O O O O O Hf O Hf Hf Hf Hf O O O O Hf O O Hf O O Hf O O Hf O O Hf O O O Hf O O O O Hf O Hf Hf O O O Hf O Hf O Hf O Hf O O Hf O O O O O O O O O O Hf Hf O Hf O Hf O O Hf O Nb O Nb O O O O O O Mg Mg Nb O Nb O O O Nb O O O O Nb O O", "tags": "0001011001011100000101101101110001101010100110110100101011000011010100011111211122112121222222122211211121212212221112121112222121121121221221121111111111111111111111111", "positions_angstrom": [[5.747, 2.725, 7.555], [1.735, 3.892, 5.587], [0.318, 4.396, 7.733], [6.251, 3.097, 9.084], [6.294, 5.914, 7.415], [4.851, 4.036, 11.607], [1.284, 3.579, 9.901], [0.259, 4.372, 6.106], [9.318, 0.576, 5.325], [8.315, 4.866, 12.229], [5.131, 6.697, 5.32], [9.65, 8.642, 11.146], [0.655, 4.895, 9.226], [2.222, 1.3, 10.843], [8.843, 1.992, 5.985], [10.344, 5.91, 5.702], [7.461, 5.685, 8.517], [9.013, 8.357, 5.965], [1.593, 8.544, 7.689], [6.759, 8.047, 10.311], [6.5, 4.325, 5.364], [5.804, 8.94, 9.364], [8.913, 1.138, 15.698], [5.953, 2.95, 5.966], [1.612, 7.929, 9.205], [5.888, 7.889, 11.664], [3.918, 0.04, 8.552], [9.663, 7.229, 11.972], [9.628, 5.633, 11.741], [4.277, 8.975, 8.85], [9.634, 3.344, 5.495], [9.035, 6.769, 6.167], [1.346, 0.962, 8.357], [0.248, 3.403, 13.309], [5.238, 2.47, 12.106], [6.416, 5.857, 5.786], [0.389, 8.548, 10.082], [2.049, 9.017, 6.206], [6.672, 1.81, 10.017], [10.226, 0.905, 8.388], [7.083, 6.539, 9.821], [4.352, 7.884, 7.658], [3.193, 3.701, 6.315], [1.534, 6.292, 9.185], [7.156, 5.038, 13.368], [0.735, 9.336, 5.349], [3.072, 8.401, 9.835], [5.798, 5.004, 12.498], [9.304, 1.963, 7.554], [6.338, 1.322, 11.552], [8.743, 6.346, 7.74], [9.842, 10.011, 7.661], [0.302, 5.011, 12.748], [4.4, 3.028, 5.402], [8.191, 8.794, 10.437], [3.531, 5.275, 6.796], [5.186, 3.948, 9.994], [3.351, 4.348, 11.95], [7.236, 1.981, 5.65], [2.794, 10.474, 6.314], [9.833, 9.723, 6.061], [7.792, 6.409, 5.212], [0.917, 2.131, 10.592], [0.958, 10.425, 16.432], [3.943, 6.858, 6.422], [10.096, 1.34, 9.931], [7.516, 4.09, 8.834], [9.767, 9.89, 12.152], [2.828, 7.73, 5.609], [3.059, 2.506, 7.437], [2.815, 0.906, 7.667], [5.297, 0.063, 11.616], [2.03, 0.386, 19.013], [2.612, 5.576, 15.181], [7.158, 3.78, 14.421], [4.358, 4.02, 16.413], [0.664, 5.67, 23.154], [6.004, 9.181, 14.066], [7.237, 8.04, 15.274], [0.926, 3.984, 19.31], [2.414, 8.334, 22.05], [7.662, 5.671, 23.154], [4.283, 10.041, 18.079], [10.153, 5.59, 18.667], [7.664, 6.923, 21.571], [5.676, 8.089, 19.9], [9.413, 8.334, 22.053], [6.332, 2.974, 19.829], [7.661, 4.199, 21.767], [5.91, 3.083, 22.057], [0.662, 9.449, 21.767], [9.411, 4.523, 23.582], [7.664, 0.418, 23.16], [7.661, 1.672, 21.579], [9.017, 7.589, 16.204], [0.663, 0.418, 23.161], [5.917, 9.771, 23.582], [2.413, 4.521, 23.584], [8.759, 5.896, 17.276], [4.898, 5.256, 18.935], [7.665, 9.452, 21.763], [3.255, 7.401, 17.626], [7.481, 8.679, 19.214], [6.614, 0.151, 19.349], [5.908, 1.715, 23.533], [2.509, 2.882, 19.933], [2.411, 6.963, 23.522], [0.586, 7.222, 19.485], [5.912, 6.966, 23.524], [4.161, 5.67, 23.153], [5.718, 3.767, 18.053], [4.159, 4.197, 21.764], [9.411, 9.77, 23.585], [9.414, 1.713, 23.533], [2.274, 9.337, 17.825], [2.04, 5.659, 19.6], [3.714, 7.22, 15.677], [2.41, 1.711, 23.535], [9.533, 9.782, 16.8], [5.91, 4.525, 23.579], [3.652, 1.213, 19.55], [9.355, 8.212, 19.979], [9.076, 0.11, 18.49], [2.41, 3.08, 22.059], [0.662, 6.922, 21.569], [4.163, 6.923, 21.569], [2.415, 9.768, 23.58], [9.454, 2.761, 14.033], [9.415, 6.964, 23.526], [1.595, 3.668, 17.415], [2.366, 8.278, 19.85], [0.662, 1.67, 21.577], [9.57, 2.992, 19.805], [3.318, 10.296, 13.339], [9.411, 3.083, 22.058], [4.01, 6.852, 19.465], [4.16, 1.672, 21.577], [5.915, 8.334, 22.05], [7.288, 4.514, 16.987], [4.165, 0.418, 23.16], [4.167, 9.45, 21.766], [9.616, 4.132, 16.244], [7.957, 1.678, 19.432], [0.663, 4.198, 21.767], [8.266, 3.027, 15.802], [0.639, 0.62, 13.943], [2.649, 3.713, 15.93], [5.593, 7.206, 15.974], [7.218, 9.368, 17.079], [0.201, 2.498, 12.004], [2.936, 9.114, 15.74], [2.914, 1.775, 15.552], [7.555, 6.922, 18.345], [2.35, 5.298, 13.231], [3.639, 1.195, 11.985], [5.818, 0.407, 17.305], [3.705, 7.525, 13.539], [4.772, 8.905, 12.832], [4.638, 2.009, 18.038], [8.692, 9.554, 14.569], [7.618, 1.11, 12.532], [9.195, 0.559, 13.595], [0.449, 8.404, 17.842], [7.44, 6.421, 14.13], [9.881, 5.294, 10.181], [1.619, 3.49, 14.144], [2.18, 0.232, 14.89], [5.576, 0.717, 15.62], [7.241, 2.079, 17.453]]}, "run_times": ["melt and quench of 2 cells with the learned potential PET-MAD, 64 runs (169 atoms): 3,470 to 7,090 s each on 4 vCPUs (AMD EPYC, Intel Xeon).", "r²SCAN relaxation, 128 runs (169 atoms): 114 to 1,054 s each on 16 vCPUs (AMD EPYC, Intel Xeon).", "HSE06 single point, 4 runs (169 atoms): 475 to 845 s each on 16 vCPUs (AMD EPYC, Intel Xeon)."]}